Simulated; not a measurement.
{"formula": "BaPdMoO6", "space_group": "P312", "property": "Bader charges", "method": {"name": "r²SCAN, with Bader's analysis of the density", "program": "our DFT code", "known_error": "In our tests on over 100 crystals, our DFT code's and VASP's mean charges of an element differed by 0.01 e in the median, and by about 0.3 e at most, in perchlorates, where our DFT code's match a calculation with all the electrons."}, "notes": ["A Bader charge is not an oxidation state: in a salt it's usually smaller, and in an alloy it also counts how the atoms share the space.", "Our own script averages the atoms' charges, and gives any maximum of the density on a bond between two like atoms of a non-metal or metalloid to those atoms.", "The remaining notes are on the crystal's structure and ground state.", "In our tests on compounds of Rh, Ir, Pd, Pt or Au with oxygen or a halogen, the gap in r²SCAN was typically 30 to 50% narrower than HSE06's, which may itself be too wide."], "values": {"mean_charges_e": {"Ba": 1.72, "Pd": 1.53, "Mo": 2.84, "O": -1.01}, "mean_basin_volumes_Å3": {"Ba": 25.7, "Pd": 11.2, "Mo": 8.6, "O": 15.0}}, "structure": {"cell": {"a": 5.258, "c": 5.682}, "sites": [["Ba", "1a", 0, 0, 0], ["Pd", "1d", "1/3", "2/3", 0.5], ["Mo", "1f", "2/3", "1/3", 0.5], ["O", "6l", 0.3911, 0.0107, 0.3097]], "relaxed_in": "r²SCAN", "starting_structure": "a calculated one from the Alexandria database"}, "ground_state": {"method": "r²SCAN", "program": "our DFT code", "energy_above_hull_meV_per_atom": 123, "magnetic_order": "none"}, "run_times": {"this_property": ["Our DFT code, r²SCAN single point with Bader charges (9 atoms, 7×7×7 k-mesh): 14 s on 4 vCPUs (AMD EPYC)."]}}